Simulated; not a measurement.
{"formula": "Sc5Cu2Bi", "space_group": "I4/mcm", "property": "electric field gradients and quadrupole couplings", "method": {"name": "r²SCAN", "program": "dft", "known_error": "In our tests on 74 crystals, 83 quadrupole couplings of various elements lay typically 10% from the measured ones, and within 25% four times in five, though small ones can be far off."}, "notes": ["The gradients are for atoms at rest. Vzz is the tensor's principal value of largest size. A coupling is the size of eQVzz/h, for the isotope's tabulated quadrupole moment Q (Stone, IAEA, INDC(NDS)-0833, 2021, and for Bi arXiv:2503.19488). A site's number counts its element's sites in the structure's order. The gradients are calculated with harder PAW data than usual, which can change the gradients at elements other than Bi by about a tenth.", "Spin–orbit coupling is left out, which can move the gradients at and beside Bi. In our tests it moved some heavy elements' by next to nothing, and Bi's in Bi₂Se₃ by over half."], "caution": "Some of these results are doubtful; see the notes after them.", "structure": {"cell": {"a": 7.453, "c": 12.124}, "sites": [["Sc", "4c", 0, 0, 0], ["Sc", "16l", 0.1552, 0.6552, 0.1366], ["Cu", "8h", 0.3687, 0.8687, 0], ["Bi", "4a", 0, 0, 0.25]], "relaxed_in": "r²SCAN", "starting_structure": "a calculated one from the Alexandria database"}, "values": {"sites": {"Sc1": {"Vzz_1e21_V_per_m2": 4.77, "asymmetry": 0.0, "isotope": "45Sc", "quadrupole_coupling_size_MHz": 25.4, "highest_NQR_line_MHz": 5.43}, "Sc2": {"Vzz_1e21_V_per_m2": 0.94, "asymmetry": 0.96, "isotope": "45Sc", "quadrupole_coupling_size_MHz": 5.0, "highest_NQR_line_MHz": 0.965}, "Cu": {"Vzz_1e21_V_per_m2": 4.18, "asymmetry": 0.28, "isotope": "63Cu", "quadrupole_coupling_size_MHz": 22.2, "highest_NQR_line_MHz": 11.3}, "Bi": {"Vzz_1e21_V_per_m2": -13.2, "asymmetry": 0.0, "Vzz_axis": "along c (towards a neighbouring Sc)", "isotope": "209Bi", "quadrupole_coupling_size_MHz": 135, "highest_NQR_line_MHz": 22.5}}}, "ground_state": {"method": "r²SCAN", "program": "dft", "energy_above_hull_meV_per_atom": 17, "magnetic_order": "none"}, "notes_on_the_results": {"notes": ["By Löwdin's projections, Bi's p orbital along the axis of Vzz holds 1.37 electrons, and the two across it 1.37 each on average. These counts move charge from anions to cations, so they compare only between sites with like neighbours, and to about 0.03 electron. In our tests an imbalance of under 0.2 electron followed the gradient poorly.", "At Sc1, Sc2 and Cu, a coarser mesh of k-points may change the gradient by up to a quarter, or by 0.04 × 10²¹ V/m² where it is small.", "Where the asymmetry is near 1, Vzz's sign and axis say little."]}, "run_times": {"this_property": ["r²SCAN single point with electric field gradients (16 atoms, 600 k-points, 800 eV cutoff): 85 s on 16 vCPUs (Intel Xeon).", "r²SCAN single point with electric field gradients (16 atoms, 256 k-points, 800 eV cutoff): 2.0 min on 4 vCPUs (Intel Xeon).", "r²SCAN single point (16 atoms, 256 k-points): 61 s on 4 vCPUs (Intel Xeon).", "Together these used 35 vCPU-minutes."]}}